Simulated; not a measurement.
{"formula": "Sr2GaSbO6", "space_group": "I4/m", "property": "vacancy", "of": {"defect": "Ga vacancy", "charge": 0}, "method": {"name": "r²SCAN supercell, relaxed in a fixed cell", "program": "dft", "known_error": "In 25 pure metals the vacancy's energy was 0.3 eV from the measured one on average and up to 1.1 eV off, and five vacancies other than O's in compounds with a gap were 0.2 to 1.1 eV too low; no alloy or metallic compound was checked, and of magnetic compounds only two oxides, whose O vacancies were 0.3 and 0.9 eV too high."}, "notes": ["It is in a supercell of 80 atoms that repeats every 11.1 Å.", "In the compound the chemical potential of Ga is at most its element's, and wherever it is lower, the vacancy costs less by as much.", "Only the neutral defect was calculated, though in a crystal with a gap a charged one may cost less.", "The values leave out spin–orbit coupling.", "The remaining notes are on the crystal's structure and ground state.", "The gap in r²SCAN is typically 20 to 30% too narrow, by our tests."], "values": {"formation_energy_with_its_atom_put_in_its_element_eV": 9.56, "the_same_with_no_atom_moved_eV": 10.77, "element_as": "α-Ga (space group Cmce)", "change_of_net_moment_muB": 1.0}, "structure": {"cell": {"a": 5.535, "c": 7.961}, "sites": [["Sr", "4d", 0, 0.5, 0.25], ["Ga", "2a", 0, 0, 0], ["Sb", "2b", 0, 0, 0.5], ["O", "4e", 0, 0, 0.2513], ["O", "8h", 0.2151, 0.2847, 0]], "relaxed_in": "r²SCAN", "starting_structure": "a calculated one from the Materials Project"}, "ground_state": {"method": "r²SCAN", "program": "dft", "energy_above_hull_meV_per_atom": 0, "magnetic_order": "none"}, "notes_on_the_results": {"notes": ["Relaxing moves the nearest atoms: 6 O by between 0.59 Å inwards and 0.20 Å outwards. That counts only the distance from the site, and the whole move is up to 1.32 Å. The distances that shorten by 0.4 Å or more, to under 3.6 Å, are 1 O–O from 2.79 to 1.32 Å, 1 O–Sr from 4.70 to 3.48 Å, 1 O–Sb from 4.13 to 3.06 Å, 1 O–O from 3.37 to 2.80 Å, 1 O–O from 3.95 to 3.17 Å, 1 O–O from 4.58 to 3.30 Å and 2 more, which may include new bonds.", "The crystal's gap in r²SCAN is 2.25 eV, and the vacancy leaves 1.0 empty states in it, about 1.2 eV above the valence band. Its filled levels lie up to about 0.1 eV above the valence band.", "A learned potential (PET-OMat) gave DFT its first guess. It also pushed the atoms around this vacancy to look for other minima, and the lowest that it reached in that way led DFT to a higher form. Five further starting structures for DFT had a new bond between two of the vacancy's anions, or one anion moved into the empty site. One of the second kind gave the lowest form. Also relaxed: the same site from a starting structure with bonded anions, 0.04 eV higher (its largest move is O's 1.37 Å and its shortest new contact is O–O at 1.33 Å); the same site from a pushed guess, 0.08 eV higher (its largest move is O's 1.49 Å and its shortest new contact is O–O at 1.32 Å); the same site from its first guess, 0.18 eV higher (its largest move is Sr's 0.19 Å); the same site from a starting structure with bonded anions, 3.07 eV higher."]}, "run_times": {"this_property": ["The learned potential PET-OMat, relaxations of a supercell with a vacancy (79 atoms, 1 defect position): 2.1 min on 16 vCPUs (AMD EPYC).", "r²SCAN relaxation in a fixed cell, 15 runs (2×2×2 k-mesh): from 20 s (79 atoms, 5 steps) to 3.0 min (79 atoms, spin-polarised, 15 steps) on 16 vCPUs (AMD EPYC), summing to 17 min.", "r²SCAN single point, 20 runs: from 21 s to 1.9 min (both of those: 79 atoms, 2×2×2 k-mesh, spin-polarised) on 16 vCPUs (AMD EPYC), summing to 15 min.", "r²SCAN single point, 2 runs (10 atoms): 7 s (4×4×4 k-mesh) and 8 s (128 k-points) on 4 vCPUs (Intel Xeon).", "Together these used 9.2 vCPU-hours.", "Its runs, timed or not, include those on the perfect crystal, but not any shared ones behind its element's energy."]}}